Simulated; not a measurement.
{"formula": "CaZnCoF6", "space_group": "P-31c", "property": "refractive index and optical absorption", "method": {"name": "r²SCAN+U by independent particles, moved to HSE06's gap, without excitons, local fields, phonons or spin–orbit coupling", "program": "dft", "known_error": "We have no test on magnets, and in our tests on 54 other crystals with direct gaps over 1.2 eV, it missed the refractive index measured below the gap by 3% on average."}, "notes": ["In a magnet one shift for all transitions is crude, and those within an ion's own shell, which colour many such crystals, are missing.", "The onsets share the error of HSE06's gap. In our tests on 44 magnetic insulators of 3d metals, HSE06 missed the measured gap, mostly an edge of absorption, by 0.7 eV on average, and was usually too wide.", "The remaining notes are on the crystal's structure and ground state.", "In our tests on five chlorides and bromides, the gap in r²SCAN with a U was up to 1.5 eV too narrow. We have tested no fluoride, whose gap may be several eV too narrow.", "r²SCAN+U can choose the wrong magnetic order, or give one to a crystal that really has none."], "caution": "Some of these results are doubtful; see the notes after them.", "values": {"refractive_index_at_long_wavelengths": 1.48, "electronic_permittivity": 2.19, "refractive_index_at_589_nm": 1.49, "refractive_index_at_589_nm_by_polarisation": {"across c": 1.5, "along c": 1.48}, "birefringence_at_long_wavelengths": 0.02, "birefringence_at_589_nm": 0.021, "abbe_number": 82, "onset_of_direct_absorption_at_1_per_μm_eV": 6.82, "onset_above_band_gap_eV": 1.67, "onset_of_direct_absorption_at_10_per_μm_eV": 8.05, "direct_absorption_at_589_nm_per_μm": 0, "efficiency_of_an_ideal_solar_cell_0.5_μm_thick_by_direct_absorption_percent": 0.0}, "structure": {"cell": {"a": 5.285, "c": 9.688}, "sites": [["Ca", "2b", 0, 0, 0], ["Zn", "2c", "1/3", "2/3", 0.25], ["Co", "2d", "2/3", "1/3", 0.25], ["F", "12i", -0.0019, 0.3484, 0.6376]], "relaxed_in": "r²SCAN+U (U = 2.3 eV on Co)", "starting_structure": "a calculated one from the Alexandria database"}, "ground_state": {"method": "r²SCAN+U", "program": "dft", "energy_above_hull_meV_per_atom": 22, "magnetic_order": "ferromagnetic", "kind_of_order_is_decided_in_this_method": false}, "notes_on_the_results": {"notes": ["Every transition is moved up by 1.08 eV, which makes the least direct gap 5.16 eV, as in HSE06. That is also its band gap, to within 0.02 eV.", "The transition across r²SCAN+U's least direct gap, at Γ, is forbidden or nearly so: its Kane energy 2|p|²/m is under 0.01 eV. The first transition at that point whose mean Kane energy is 1 eV or more lies 2.84 eV higher.", "Direct absorption that is under 1 per μm, but can still matter in a thick piece, begins at the least direct gap of 5.16 eV.", "Some polarisation reaches 1 per μm at 6.80 eV, but from 7.04 to 7.28 eV none does, and only at 7.66 eV do they all. By axis, it is first reached at 6.80 eV across c and 7.66 eV along c. In between, the strongest absorption falls back to 0.69 per μm, at 7.08 eV.", "Up to 12 eV, the mean ε₂, smoothed, has peaks of 2.2 at 9.9 eV and 1.7 at 10.7 eV.", "A weaker band lies below the main absorption, and the onset at 1 per μm may be either's.", "The remaining notes are on the crystal's structure and ground state.", "The magnetic order is undecided, since the lowest states are too close to rank with confidence."]}, "run_times": {"this_property": ["HSE06 single point (18 atoms, 32 k-points, spin-polarised): 28 s on 16 vCPUs (AMD EPYC).", "r²SCAN+U single point with independent-particle optics, 2 runs (18 atoms, 196 k-points, spin-polarised): 30 s (1 k-point for the optics, 51 empty bands) and 6.9 min (72 empty bands) on 16 vCPUs (AMD EPYC).", "Together these used 2.1 vCPU-hours."]}}